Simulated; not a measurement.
{"formula": "CuHg2GaSe4", "space_group": "I-4", "property": "relaxed structure and formation energy", "method": {"name": "r²SCAN+rVV10", "program": "dft", "known_error": "On compounds with a large volume per atom in our tests, it missed measured formation enthalpies by 0.06 eV per atom and volumes by 1.7% on average. Its competing phases and elements may have used any of our builds. Put on one zero, their energies agreed within 0.13 meV per atom in nine of ten, but about one magnetic run in fifty ended in another state."}, "notes": ["A learned potential took the relaxation's first steps, and DFT finished it. No distortion of lower symmetry was looked for, except any that an order of spins or orbitals brings, so the crystal may be unstable against one.", "The values with spin–orbit coupling rest on a further run, with no atom moved. All the others leave it out.", "The hull is built from a list of measured and predicted phases of these elements, in the same method. Most of those were relaxed by a learned potential and then loosely by DFT, which in a few left the potential's cell as it was.", "In our tests the cohesive energies of 22 transition metals missed by 0.4 eV per atom on average, and a compound carries its elements' errors in proportion.", "A label such as Hg1 counts that element's sites, in the structure's order.", "Our list of phases has no other structure of this formula, so none was compared.", "r²SCAN+rVV10 puts Cu's and Ag's filled d levels too high, so such a compound's gap is typically 0.6 to 1.1 eV too narrow, and can close."], "caution": "Some of these results are doubtful; see the notes after them.", "values": {"formation_energy_eV_per_atom": -0.397, "energy_above_hull_meV_per_atom": 10, "cohesive_energy_eV_per_atom": 2.83, "band_gap_eV": 0.0, "states_at_fermi_level_per_eV_per_atom": 0.004, "unenhanced_sommerfeld_coefficient_mJ_per_K2_per_mol_of_atoms": 0.009, "density_g_per_cm3": 7.07, "volume_Å3_per_atom": 24.96, "magnetic_order": "none", "formation_energy_with_spin_orbit_eV_per_atom": -0.403, "band_gap_with_spin_orbit_eV": 0.0, "states_at_fermi_level_with_spin_orbit_per_eV_per_atom": 0.0, "dimensions_of_bonding": 3, "is_polar": false, "nearest_neighbours_Å": {"Cu–Se": 2.39, "Ga–Se": 2.42, "Hg–Se": 2.66}, "neighbours": {"Cu": "4 Se at 2.39 Å [CuSe₄ tetrahedron]", "Hg1": "4 Se at 2.66 Å [HgSe₄ tetrahedron, angles 106 to 116°]", "Hg2": "4 Se at 2.68 Å [HgSe₄ tetrahedron, angles 107 to 114°]", "Ga": "4 Se at 2.42 Å [GaSe₄ tetrahedron]", "Se": "1 Cu at 2.39 Å, 1 Ga at 2.42 Å and 2 Hg at 2.66 and 2.68 Å"}, "lowest_mixture_of_other_formulas": [{"formula": "HgSe", "space_group": "P3_221", "share_of_atoms": 0.5, "formation_energy_eV_per_atom": -0.254, "structure_is_from": "the Materials Project"}, {"formula": "CuGaSe2", "space_group": "I-42d", "share_of_atoms": 0.5, "formation_energy_eV_per_atom": -0.561, "structure_is_from": "the Materials Project"}], "energy_above_that_mixture_meV_per_atom": 10}, "structure": {"cell": {"a": 5.9, "c": 11.474}, "sites": [["Cu", "2a", 0, 0, 0], ["Hg", "2b", 0, 0, 0.5], ["Hg", "2c", 0, 0.5, 0.25], ["Ga", "2d", 0, 0.5, 0.75], ["Se", "8g", 0.2115, 0.2487, 0.8768]], "relaxed_in": "r²SCAN+rVV10", "before_relaxation": {"source": "a calculated one from the Alexandria database", "space_group": "I-4", "cell": {"a": 6.006, "c": 11.733}, "sites": [["Cu", "2a", 0, 0, 0], ["Hg", "2b", 0, 0, 0.5], ["Hg", "2c", 0, 0.5, 0.25], ["Ga", "2d", 0, 0.5, 0.75], ["Se", "8g", 0.2112, 0.2481, 0.8771]]}}, "notes_on_the_results": {"notes": ["The states at the Fermi level are averaged over about 0.1 eV. The mesh of k-points doesn't resolve so few, so they and the Sommerfeld coefficient are only rough.", "Through its 4 Se, Cu shares corners with 8 Hg and 4 Ga. Through its 4 Se, each Hg shares corners with 4 Cu, 4 Hg (Hg–Se–Hg 101°) and 4 Ga. Through its 4 Se, Ga shares corners with 4 Cu and 8 Hg.", "The formation energy is relative to fcc Cu, solid Hg, α-Ga and trigonal Se.", "The HgSe in the mixture lies 24 meV per atom below its usual form, which is in space group F-43m (COD 9000047).", "No lower state came from starting with parallel spins.", "Any gap is under 0.05 eV, as the valence and conduction bands touch or nearly do. They are at most 0.01 eV apart.", "With spin–orbit coupling any gap is at most 0.02 eV."]}, "run_times": {"relaxation_and_ground_state": ["The learned potential PET-MAD, first guess at the structure, which DFT may not use (8 atoms): 20 s on 4 vCPUs (Intel Xeon).", "r²SCAN+rVV10 single point, 5 runs (8 atoms): from 10 s (4×4×4 k-mesh, spin-polarised) to 23 s (200 k-points, spin-polarised, light settings) on 4 vCPUs (AMD EPYC), summing to 78 s.", "r²SCAN+rVV10 relaxation (8 atoms, 200 k-points, 5 steps): 12 s on 16 vCPUs (AMD EPYC).", "r²SCAN+rVV10 single point with band energies, 2 runs (8 atoms, 245 k-points): 18 s (bands at 150 k-points) and 33 s (bands at 542 k-points) on 16 vCPUs (AMD EPYC).", "r²SCAN+rVV10 single point with band energies (8 atoms, 245 k-points, bands at 3 k-points): 12 s on 4 vCPUs (AMD EPYC).", "r²SCAN+rVV10 single point with density of states (8 atoms, 5×5×5 k-mesh, 10×10×10 k-mesh for the density of states): 17 s on 16 vCPUs (AMD EPYC).", "r²SCAN+rVV10+SOC single point with density of states (8 atoms, 5×5×5 k-mesh, 10×10×10 k-mesh for the density of states): 93 s on 16 vCPUs (AMD EPYC).", "r²SCAN+rVV10+SOC single point with band energies (8 atoms, 5×5×5 k-mesh, bands at 8 k-points): 12 s on 16 vCPUs (AMD EPYC).", "Together these used 57 vCPU-minutes."]}}